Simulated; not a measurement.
{"formula": "Re2PCl13", "space_group": "P2_1/m", "property": "relaxed structure and formation energy", "method": {"name": "r²SCAN+rVV10", "program": "dft", "known_error": "On crystals of molecules or chains in our tests, it missed measured formation enthalpies by 0.07 eV per atom and volumes by 3% on average. Its competing phases and elements may have used any of our builds. Put on one zero, their energies agreed within 0.13 meV per atom in nine of ten, but about one magnetic run in fifty ended in another state."}, "notes": ["The values with spin–orbit coupling rest on a further run, with no atom moved and the spins started along c. All the others leave it out.", "The hull is built from a list of measured and predicted phases of these elements, in the same method. Most of those were relaxed by a learned potential and then loosely by DFT, which in a few left the potential's cell as it was.", "In our tests the cohesive energies of 22 transition metals missed by 0.4 eV per atom on average, and a compound carries its elements' errors in proportion.", "The cohesive energy is relative to free atoms, and not to free molecules.", "A label such as Re1 counts that element's sites, in the structure's order.", "The formation energy is relative to hcp Re, black P (measured enthalpies usually start from red P or else from white P, which lies higher) and Cl₂ molecules.", "Our list of phases has no other structure of this formula, so none was compared.", "Without a U, the gap in r²SCAN+rVV10 of a compound with moments on an open d shell can be several times too narrow.", "With spin–orbit coupling a gap in r²SCAN+rVV10 is usually too narrow, so it needn't be nearer the real one than the gap without.", "The magnetic orders were compared without spin–orbit coupling, which is strong on Re, and can change which is lowest.", "r²SCAN+rVV10 can choose the wrong magnetic order, or give one to a crystal that really has none."], "caution": "Some of these results are doubtful; see the notes after them.", "structure": {"cell": {"a": 8.596, "b": 10.427, "c": 9.301, "beta": 99.82}, "sites": [["Re", "2e", 0.1713, 0.25, 0.095], ["Re", "2e", 0.3255, 0.25, 0.8653], ["P", "2e", 0.7431, 0.25, 0.5084], ["Cl", "2e", 0.1958, 0.25, 0.6248], ["Cl", "2e", 0.4579, 0.25, 0.1157], ["Cl", "2e", 0.5136, 0.25, 0.4786], ["Cl", "2e", 0.8227, 0.25, 0.7165], ["Cl", "2e", 0.8998, 0.25, 0.0699], ["Cl", "4f", 0.1473, 0.0806, 0.9145], ["Cl", "4f", 0.1846, 0.5976, 0.5833], ["Cl", "4f", 0.1937, 0.0934, 0.2719], ["Cl", "4f", 0.4944, 0.0915, 0.818]], "relaxed_in": "r²SCAN+rVV10", "before_relaxation": {"source": "a measured one from the Crystallography Open Database", "space_group": "P2_1/m", "cell": {"a": 8.616, "b": 10.449, "c": 9.397, "beta": 99.72}, "sites": [["Re", "2e", 0.1689, 0.25, 0.0952], ["Re", "2e", 0.3228, 0.25, 0.8646], ["P", "2e", 0.7414, 0.25, 0.5066], ["Cl", "2e", 0.1966, 0.25, 0.6255], ["Cl", "2e", 0.4549, 0.25, 0.1125], ["Cl", "2e", 0.5171, 0.25, 0.4755], ["Cl", "2e", 0.8165, 0.25, 0.7125], ["Cl", "2e", 0.8984, 0.25, 0.0723], ["Cl", "4f", 0.1459, 0.0831, 0.9159], ["Cl", "4f", 0.1881, 0.6006, 0.5831], ["Cl", "4f", 0.1905, 0.0936, 0.2707], ["Cl", "4f", 0.489, 0.0918, 0.8169]]}}, "values": {"formation_energy_eV_per_atom": -0.915, "energy_above_hull_meV_per_atom": 0, "cohesive_energy_eV_per_atom": 3.2, "band_gap_eV": 1.68, "gap_is_direct": false, "least_direct_gap_eV": 1.7, "density_g_per_cm3": 3.49, "volume_Å3_per_atom": 25.67, "magnetic_order": "antiferromagnetic", "kind_of_order_is_decided_in_this_method": true, "net_moment_μB_per_formula_unit": 0.0, "formation_energy_with_spin_orbit_eV_per_atom": -0.907, "band_gap_with_spin_orbit_eV": 1.49, "dimensions_of_bonding": 0, "is_polar": false, "nearest_neighbours_Å": {"P–Cl": 1.94, "Re–Cl": 2.29}, "neighbours": {"Re1 and Re2": "6 Cl at 2.29 to 2.44 Å and 1 Re at 2.70 Å [ReCl₆ octahedron, angles 87 to 94°]", "P": "4 Cl (2 at 1.94 and 2 at 1.95 Å)", "Cl1, Cl5, Cl8 and Cl9": "1 Re at 2.29 to 2.32 Å", "Cl2 and Cl6": "2 Re at 2.41 to 2.44 Å (68° apart)", "Cl3, Cl4 and Cl7": "1 P at 1.94 to 1.95 Å"}, "lowest_mixture_of_other_formulas": [{"formula": "RePCl9", "space_group": "P-1", "share_of_atoms": 0.688, "formation_energy_eV_per_atom": -0.912, "structure_is_from": "the Materials Project"}, {"formula": "ReCl4", "space_group": "P2/c", "share_of_atoms": 0.312, "formation_energy_eV_per_atom": -0.897, "structure_is_from": "the Materials Project"}], "energy_above_that_mixture_meV_per_atom": -8}, "measured": ["Measured at an unlisted temperature: a = 8.616 Å, b = 10.449 Å, c = 9.397 Å and β = 99.72° (Baranov et al., Zeitschrift für anorganische und allgemeine Chemie 625, 1240, 1999; COD 1520828). The relaxed volume is 1.5% smaller. In the measured cell, the relaxed fractional coordinates put every atom within 0.06 Å of its measured place."], "notes_on_the_results": {"notes": ["DFT reaches this structure both by itself and after a learned potential has taken the relaxation's first steps. No distortion of lower symmetry was looked for, except any that an order of spins or orbitals brings, so the crystal may be unstable against one.", "Some of its opposed spins lie within one molecule or ion, so they may only be paired there, with no long-range order.", "Through its 6 Cl, each Re shares a face with 1 Re. Through its 4 Cl, P shares no corner.", "The strongest bonds, judged by their lengths, form separate Re₂Cl₉ and PCl₄ groups, and the shortest contact between those is Cl–Cl at 3.24 Å.", "The relaxed crystal is itself among the listed phases, one from the Materials Project, and the Materials Project or the COD lists a sample in its space group.", "The band gap is indirect, from the zone-boundary point k = (0.5, 0.5, 0) to Γ. The least direct gap lies at the zone-boundary point k = (0.5, 0.5, −0.5). Here k is in the reciprocal axes of the conventional cell."]}, "run_times": {"relaxation_and_ground_state": ["The learned potential PET-MAD, first guess at the structure, which DFT may not use (32 atoms): 30 s on 4 vCPUs (AMD EPYC).", "r²SCAN+rVV10 single point, 6 runs (spin-polarised): from 58 s (32 atoms, 16 k-points, light settings) to 7.2 min (64 atoms, 12 k-points, light settings) on 16 vCPUs, summing to 19 min.", "r²SCAN+rVV10 single point, 3 runs (spin-polarised, light settings): from 4.2 min (32 atoms, 16 k-points) to 10 min (64 atoms, 8 k-points) on 4 vCPUs, summing to 21 min.", "r²SCAN+rVV10 single point, 5 runs (64 atoms, spin-polarised, light settings): from 14 s to 36 s (both of those: 12 k-points) on one H100 GPU, summing to 2.0 min.", "r²SCAN+rVV10 relaxation, 11 runs (32 atoms): from 3 s (36 k-points, 2 steps) to 7 s (16 k-points, spin-polarised, 9 steps) on one H100 GPU, summing to 54 s.", "r²SCAN+rVV10 relaxation (32 atoms, 8 k-points, spin-polarised, 5 steps): 93 s on 4 vCPUs (Intel Xeon Platinum 8259CL).", "r²SCAN+rVV10 relaxation, 9 runs (32 atoms, spin-polarised): from 23 s (48 k-points, 2 steps) to 59 s (36 k-points, 10 steps) on 16 vCPUs, summing to 5.4 min.", "r²SCAN+rVV10 single point, 13 runs: from 3 s (32 atoms, 64 k-points) to 3 s (64 atoms, 12 k-points, spin-polarised, light settings) on one H100 GPU, summing to 43 s.", "r²SCAN+rVV10 single point, 30 runs: from 5 s (32 atoms, 16 k-points, light settings) to 37 s (64 atoms, 18 k-points, spin-polarised, light settings) on 16 vCPUs, summing to 7.5 min.", "r²SCAN+rVV10 single point, 19 runs (light settings): from 11 s (32 atoms, 8 k-points) to 2.3 min (64 atoms, 4 k-points, spin-polarised) on 4 vCPUs, summing to 14 min.", "r²SCAN+rVV10 single point (32 atoms, 16 k-points, spin-polarised): 11 s on 16 vCPUs (AMD EPYC).", "r²SCAN+rVV10 relaxation (32 atoms, 36 k-points, spin-polarised, 10 steps): 65 s on 16 vCPUs (AMD EPYC).", "r²SCAN+rVV10 single point with band energies, 2 runs (32 atoms, 48 k-points, spin-polarised): 6 s (bands at 38 k-points) and 6 s (bands at 55 k-points) on one H100 GPU.", "r²SCAN+rVV10 single point with band energies (32 atoms, 8 k-points, bands at 12 k-points, spin-polarised): 39 s on 16 vCPUs (AMD EPYC).", "r²SCAN+rVV10+SOC single point with band energies (32 atoms, 8 k-points, bands at 12 k-points): 3.9 min on 16 vCPUs (AMD EPYC).", "r²SCAN+rVV10+SOC single point with band energies (32 atoms, 8 k-points, with a search for the band edges over many further k-points): 3.1 min on one H100 GPU.", "Together these used 12 vCPU-hours and 6.9 min of an H100."]}}